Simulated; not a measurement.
{"formula": "C5H5AgClN5O4", "space_group": "P-1", "property": "refractive index and optical absorption", "method": {"name": "r²SCAN+rVV10 by independent particles, moved to HSE06's gap, without excitons, local fields, phonons or spin–orbit coupling", "program": "dft", "known_error": "In our tests on three crystals of molecules or rare-gas atoms the refractive index was 6 to 9% too high, partly because their relaxed cells are denser than the measured ones."}, "notes": ["Local fields, which are strong in a molecule or a molecular ion, would lower the index most along its bonds, and can halve the birefringence, though they hardly changed a carbonate's.", "The onsets rest on HSE06's gap, which is too narrow in such crystals, and leave out excitons, which lower a real edge and so take back much of that error, or reverse it. In our two tests, that gap lay 0.3 and 0.4 eV above the measured edge of absorption.", "Coordinates of k are in the reciprocal axes of the conventional cell.", "The remaining notes are on the crystal's structure and ground state.", "r²SCAN+rVV10 puts Cu's and Ag's filled d levels too high, so such a compound's gap is typically 0.6 to 1.1 eV too narrow, and can close."], "structure": {"cell": {"a": 5.799, "b": 8.164, "c": 10.181, "alpha": 109.66, "beta": 92.54, "gamma": 102.9}, "sites": [["Ag", "2i", 0.0062, 0.431, 0.1135], ["C", "2i", 0.3142, 0.3212, 0.8751], ["C", "2i", 0.3217, 0.3889, 0.6765], ["C", "2i", 0.4019, 0.2133, 0.0287], ["C", "2i", 0.4277, 0.796, 0.2906], ["C", "2i", 0.4866, 0.2919, 0.6285], ["O", "2i", 0.0127, 0.9226, 0.8064], ["O", "2i", 0.0424, 0.8719, 0.5662], ["O", "2i", 0.0996, 0.3747, 0.3592], ["O", "2i", 0.3081, 0.7844, 0.6968], ["N", "2i", 0.2321, 0.4059, 0.7991], ["N", "2i", 0.2624, 0.3135, 1.0001], ["N", "2i", 0.2718, 0.894, 0.3218], ["N", "2i", 0.4597, 0.8418, 0.0673], ["N", "2i", 0.4805, 0.2257, 0.8338], ["H", "2i", 0.1938, 0.9054, 0.4105], ["H", "2i", 0.2186, 0.9507, 0.2551], ["H", "2i", 0.2552, 0.457, 0.6142], ["H", "2i", 0.4024, 0.1808, 0.1229], ["H", "2i", 0.4507, 0.718, 0.4717], ["Cl", "2i", 0.0669, 0.8006, 0.6775]], "relaxed_in": "r²SCAN+rVV10", "starting_structure": "a measured one from the Crystallography Open Database"}, "values": {"refractive_index_at_long_wavelengths": 1.81, "electronic_permittivity": 3.27, "refractive_index_at_589_nm": 1.85, "refractive_index_at_589_nm_by_polarisation": {"at 55° from b": 1.59, "at 10° from c": 1.93, "at 33° from a": 2.0}, "birefringence_at_long_wavelengths": 0.363, "birefringence_at_589_nm": 0.412, "abbe_number": 25, "onset_of_direct_absorption_at_1_per_μm_eV": 4.3, "onset_above_band_gap_eV": 0.0, "onset_of_direct_absorption_at_10_per_μm_eV": 4.59, "direct_absorption_at_589_nm_per_μm": 0, "efficiency_of_an_ideal_solar_cell_0.5_μm_thick_by_direct_absorption_percent": 0.0}, "ground_state": {"method": "r²SCAN+rVV10", "program": "dft", "energy_above_hull_meV_per_atom": 570, "magnetic_order": "none"}, "notes_on_the_results": {"notes": ["Every transition is moved up by 0.97 eV, which makes the least direct gap 4.30 eV, as in HSE06. That is also its band gap.", "The transition across r²SCAN+rVV10's least direct gap, at the zone-boundary point k = (0, 0.5, 0), is weak: its Kane energy 2|p|²/m is 0.36 eV, as a mean over polarisations. The first transition at that point whose mean Kane energy is 1 eV or more lies 0.32 eV higher.", "Some polarisation reaches 1 per μm at 4.30 eV, and at 4.95 eV all of them do, a spread of 0.66 eV. The first polarisation lies at 46° from a and the last at 45° from b, 86° apart.", "Up to 11 eV, the mean ε₂, smoothed by 0.1 eV, has 5 peaks, of which the lowest in energy and the most prominent are 2.8 at 4.8 eV, 2.9 at 5.6 eV, 2.7 at 8.0 eV and 2.7 at 9.8 eV."]}, "run_times": {"this_property": ["HSE06 single point with band energies (42 atoms, 18 k-points, bands at 6 k-points): 26 s on 16 vCPUs (AMD EPYC).", "r²SCAN+rVV10 single point with independent-particle optics (42 atoms, 60 k-points, 205 bands, k·p interpolation between the k-points): 37 s on 16 vCPUs (AMD EPYC).", "r²SCAN+rVV10 single point with independent-particle optics (42 atoms, 60 k-points, 1 k-point for the optics, 60 empty bands): 35 s on 16 vCPUs (AMD EPYC).", "Together these used 26 vCPU-minutes."]}}